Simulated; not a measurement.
{"series": "Knocking Mo, kicked with any ligands of its own, off bare Mo(110), along the normal, after a modification (added N)", "what_changes": "the coverage, and with it the site", "about": "These values are gathered from the members' own records, and the series may have further members that aren't given here. A pair of members is compared in the methods that have both. The methods disagree on it if two put it in opposite orders, each by more than any stated margin, and it's otherwise too close to tell if one is within that margin. Signs are counted likewise. A percentage is null where the mean size is within the margin. Agreement between methods doesn't show that they're right.", "quantities": [{"quantity": "the least kick that takes it off, in eV", "methods_and_checks": ["Molecular dynamics in r²SCAN in VASP, on few k-points, with each threshold found to within 3%. Where surfaces are compared, each has one site, chosen for its few bonds to the host, and beside a foreign atom if any is. It needn't be the easiest site. A group's atoms all get the same velocity, and the threshold for a recoil of just one of them could be quite different. A sample was searched again in other functionals. Three thresholds in r²SCAN were checked against electron-beam damage. A threshold's largest part is the energy to free an atom, which was checked by 24 elements' cohesive energies, without zero-point or spin–orbit terms. In r²SCAN those are a mean of 0.36 eV (6%) off, and the differences between elements 0.51 eV (25%), of which 94% have the right sign. The three thresholds meet the marks that were set beforehand, but those differences miss theirs, of 20%, so a comparison between elemental solids is rough."], "members": [{"member": "none: Mo from atom 48, with 10 bonds to Mo", "note": "Its own record lists doubts.", "r²SCAN": 7.66}, {"member": "1 in the cell, or 1.2 per nm²: Mo from atom 52, with 11 bonds to Mo and N", "r²SCAN": 9.39}, {"member": "3 in the cell, or 3.6 per nm²: Mo from atom 49, with 11 bonds to Mo and N", "note": "It probably has to squeeze past another atom.", "r²SCAN": 11.2}, {"member": "4 in the cell, or 4.8 per nm²: Mo from atom 49, with 12 bonds to Mo and N", "note": "It probably has to squeeze past another atom.", "r²SCAN": 10.2}]}, {"quantity": "the frozen removal energy, in eV", "methods_and_checks": ["In VASP, on few k-points. The energy to take the kicked atoms far away with every atom frozen, theirs and the slab's, as single points on the r²SCAN structure. The slab and the free atoms are each neutral, and each the lowest that a few starting spins led to. The other methods start from r²SCAN's electronic states, and only rVV10 has long-range dispersion. Nothing relaxes, so it's more than a desorption energy. It can't be measured."], "members": [{"member": "none: Mo from atom 48, with 10 bonds to Mo", "note": "Its own record lists doubts.", "r²SCAN": 7.36, "r²SCAN+rVV10": 7.75, "PBEsol": 8.95, "RPBE": 7.08}, {"member": "1 in the cell, or 1.2 per nm²: Mo from atom 52, with 11 bonds to Mo and N", "r²SCAN": 7.16, "r²SCAN+rVV10": 7.56, "PBEsol": 8.77, "RPBE": 6.86}, {"member": "3 in the cell, or 3.6 per nm²: Mo from atom 49, with 11 bonds to Mo and N", "r²SCAN": 8.75, "r²SCAN+rVV10": 9.15, "PBEsol": 10.38, "RPBE": 8.31}, {"member": "4 in the cell, or 4.8 per nm²: Mo from atom 49, with 12 bonds to Mo and N", "r²SCAN": 8.57, "r²SCAN+rVV10": 8.97, "PBEsol": 10.2, "RPBE": 8.09}], "agreement": {"margin": 0.1, "all methods": {"on_each_member's_sign": {"agree": 4, "disagree": 0}, "on_each_pair's_order": {"agree": 6, "disagree": 0}}, "r²SCAN+rVV10 against r²SCAN": {"on_each_member's_sign": {"agree": 4, "disagree": 0}, "on_each_pair's_order": {"agree": 6, "disagree": 0}, "mean_difference": 0.397, "mean_absolute_difference_as_percent_of_the_mean_size": 5.0, "mean_absolute_difference_in_changes_between_members_as_percent_of_their_mean_size": 0.5}, "PBEsol against r²SCAN": {"on_each_member's_sign": {"agree": 4, "disagree": 0}, "on_each_pair's_order": {"agree": 6, "disagree": 0}, "mean_difference": 1.61, "mean_absolute_difference_as_percent_of_the_mean_size": 20.3, "mean_absolute_difference_in_changes_between_members_as_percent_of_their_mean_size": 2.3}, "RPBE against r²SCAN": {"on_each_member's_sign": {"agree": 4, "disagree": 0}, "on_each_pair's_order": {"agree": 6, "disagree": 0}, "mean_difference": -0.375, "mean_absolute_difference_as_percent_of_the_mean_size": 4.7, "mean_absolute_difference_in_changes_between_members_as_percent_of_their_mean_size": 12.4}}}]}